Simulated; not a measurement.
{"formula": "Ti3OCl7", "space_group": "Cm", "property": "band gap", "method": {"name": "HSE06, without phonons or spin–orbit coupling", "program": "dft", "known_error": "In our tests on seven magnetic oxides of Ti or V, HSE06's gap was 0.9 to 2.2 eV wider than the measured one."}, "notes": ["Whether the gap is direct is judged in the zone of the magnetic cell, which is twice as large as the crystal's primitive cell and folds its bands.", "HSE06 can hold up moments and open a false gap in a compound that is really a metal, as many with one d electron or a mixed valence are.", "The remaining notes are on the crystal's structure and ground state.", "r²SCAN+U+rVV10 can choose the wrong magnetic order, or give one to a crystal that really has none.", "A U can give moments to a compound with one d electron that really has none, as it does the metal SrVO₃, and VO₂, whose ions really pair.", "With a U, an order of the d orbitals can distort a crystal far more than it really does."], "structure": {"cell": {"a": 12.005, "b": 6.916, "c": 5.778, "beta": 90.48}, "sites": [["Ti", "2a", 0, 0, 0], ["Ti", "4b", 0.2332, 0.2275, 0.9909], ["O", "2a", 0.1618, 0, 0.8744], ["Cl", "2a", 0.3248, 0, 0.2545], ["Cl", "2a", 0.6611, 0, 0.7623], ["Cl", "2a", 0.8232, 0, 0.2358], ["Cl", "4b", 0.0745, 0.2465, 0.2537], ["Cl", "4b", 0.4077, 0.2569, 0.7649]], "relaxed_in": "r²SCAN+U+rVV10 (U = 1.4 eV on Ti)", "starting_structure": "a calculated one from the Alexandria database"}, "values": {"band_gap_eV": 2.46, "gap_type": "indirect", "least_direct_gap_eV": 2.56, "sizes_of_the_largest_moments_within_atomic_spheres_μB": {"Ti": 0.72}}, "ground_state": {"method": "r²SCAN+U+rVV10", "program": "dft", "energy_above_hull_meV_per_atom": 49, "band_gap_eV": 1.58, "magnetic_order": "antiferromagnetic"}, "notes_on_the_results": {"notes": ["The remaining notes are on the crystal's structure and ground state.", "The crystal's relaxation began in space group P3m1 with 11 atoms in the primitive cell, and didn't keep that symmetry."]}, "run_times": {"this_property": ["HSE06 single point with band energies (22 atoms, 18 k-points, bands at 9 k-points, spin-polarised): 2.5 min on 16 vCPUs (AMD EPYC)."]}}